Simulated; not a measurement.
{"title": "The residual resistivity of CuAl (space group C2/m) with vacancies on sites of Cu, 3.0 for each 100 of all its sites, which is 6% of its Cu sites", "composition, at.%": {"Al": 51.5, "Cu": 48.5}, "the perfect crystal": "CuAl (space group C2/m), C2/m (12)", "series": ["The residual resistivity of CuAl (space group C2/m) with vacancies on sites of Cu", "The residual resistivity of CuAl (space group C2/m) with defects, about 3 for each 100 of all the crystal's sites", "The residual resistivity of aluminides with vacancies on sites of the other element, about 3 for each 100 of all the crystal's sites"], "method": "The Kubo–Greenwood formula, summed by our own script on the levels and velocities of plane-wave PAW DFT in VASP 6.6.1, in r²SCAN, PBEsol and LDA, all on structures that PBEsol relaxed at 400 eV on 2×2×2 k-points. Each method has one self-consistent run on each cell, on 8 other inequivalent k-points, at 400 eV, with a Gaussian smearing of 0.1 eV and the PBE PAW datasets Al and Cu. The runs have no spin, and no moments were tried. A periodic cell conducts perfectly by itself, so each one's conductivity, as a mean over directions, was summed with an added scattering rate η of 0.1 to 0.5 eV (a Lorentzian's half width), and fitted to 1/(ρ + aη) + cη. The result is the cells' mean ρ, and the extrapolation is our own. The atoms are at rest, so it leaves out phonons, as well as grain boundaries, surfaces, spin–orbit coupling and localisation beyond the cell.", "structures found by": "Three supercells of different shapes each had 100 Al and 100 Cu sites. In each, 6 random Cu atoms were taken out. Each cell was shaken and relaxed on the learned potential PET-MAD, and PBEsol then relaxed its atoms and its cell. The disorder is frozen in, and wasn't annealed. We didn't calculate whether the crystal would hold so much, or would hold it in this form, so a real film may instead have other defects, clusters or a second phase.", "our tests": "We compared about 680 of our results with about 3 defects for each 100 sites, in PBEsol, with the dilute limit by another method and program, which they needn't match exactly. In hosts with ample carriers, about 530 defects with no spin gave a median of 0.99 times that limit, with four fifths between 0.78 and 1.22 times, and all between 0.3 and 2.5. Another 70 weak scatterers, whose limit is under 5 µΩ·cm, gave 0.8 to 2.3 times, and 34 that were run with spin 0.2 to 1.9. In semimetals and other hosts with few carriers, 46 gave 0.1 to 3.3 times. That leaves out the cases that we call unresolved and ten whose guests lay in another place, and no larger amount was compared. The functionals share these errors, so their spread is no bound on them.", "lab check": "This method narrowly passed its lab check on crystals. r²SCAN (or PBEsol, for three with moments) was off by a factor of 1.32 on average, where our limit for passing is 1.35, against the measured residual resistivities of 21 crystals with 2 to 26% of vacancies or solutes. It gave 0.6 to 1.3 times the measured value, but 3.5 times for one nitride whose perfect crystal is unstable. It put in the right order all ten pairs that differ only in amount, and whose measured values differ by over 20%. None had interstitials or exchanged atoms, and none was of NiAl, TiN, Ru, Mo, Rh or Ir.", "doubts": ["The perfect crystal should give zero, but gives 1.0 µΩ·cm in r²SCAN, 1.1 µΩ·cm in PBEsol and 1.1 µΩ·cm in LDA, as the fit can take low transitions between a crystal's own bands for scattering. This value may be too high by about as much."], "the methods' range, as % of their mean": 5, "each element's rough share of the states at the Fermi level within the atoms' spheres, in r²SCAN, %": {"Al": 28, "Cu": 72}, "the first cell": {"vectors, Å": [[-1.83, 6.043, 11.103], [3.92, 12.133, -5.569], [-14.093, 2.027, -5.595]], "atoms, Å": [["Al", -8.0, 16.15, 2.76], ["Al", -10.1, 10.11, -8.6], ["Al", -3.92, 16.16, 3.04], ["Al", -9.52, 9.88, -5.8], ["Al", -4.58, 16.18, 0.02], ["Al", -4.08, 12.12, -2.8], ["Al", -8.1, 12.13, -2.93], ["Al", -0.07, 12.14, -2.58], ["Al", -7.53, 12.13, -0.08], ["Al", -0.6, 12.06, -5.64], ["Al", -8.02, 12.14, 2.79], ["Al", -11.91, 12.24, 2.51], ["Al", -3.98, 12.14, 3.0], ["Al", -9.58, 6.16, -5.8], ["Al", -4.58, 12.13, 0.03], ["Al", -1.92, 14.19, 2.76], ["Al", -5.94, 14.15, 2.51], ["Al", -12.08, 16.15, -2.62], ["Al", -3.49, 8.09, -5.62], ["Al", 1.45, 14.15, 0.0], ["Al", -4.01, 8.09, -2.8], ["Al", -8.04, 8.06, -3.22], ["Al", -0.08, 8.09, -2.56], ["Al", -7.46, 8.09, -0.08], ["Al", -2.41, 14.2, 5.49], ["Al", -7.99, 8.1, 2.75], ["Al", -11.95, 7.97, 2.47], ["Al", -4.0, 8.08, 3.0], ["Al", -11.4, 8.2, 5.34], ["Al", -4.57, 8.08, 0.02], ["Al", 1.96, 10.13, -2.79], ["Al", -2.02, 10.11, -3.01], ["Al", -8.15, 12.16, -8.16], ["Al", -1.44, 10.09, -0.03], ["Al", -10.58, 18.19, 0.0], ["Al", -1.97, 10.1, 2.79], ["Al", -5.95, 10.12, 2.53], ["Al", -12.01, 12.09, -2.56], ["Al", -5.34, 10.1, 5.49], ["Al", 1.43, 10.09, 0.03], ["Al", -4.06, 4.05, -2.8], ["Al", -8.0, 4.03, -3.04], ["Al", -1.84, 10.07, 8.71], ["Al", -7.45, 4.03, -0.06], ["Al", -2.44, 10.1, 5.65], ["Al", -10.05, 14.08, -2.8], ["Al", 0.09, 12.08, 2.54], ["Al", -6.09, 14.14, -2.6], ["Al", 0.67, 12.1, 5.56], ["Al", -6.66, 14.12, -5.57], ["Al", -12.03, 8.11, -8.28], ["Al", -1.98, 6.04, -2.99], ["Al", -10.07, 14.18, 3.25], ["Al", -1.38, 5.98, -0.04], ["Al", -10.52, 14.08, -0.04], ["Al", -4.05, 16.17, -2.81], ["Al", -8.03, 16.17, -3.06], ["Al", -3.99, 4.03, 3.0], ["Al", -7.45, 16.17, -0.06], ["Al", -4.58, 4.03, 0.02], ["Al", -1.94, 6.04, 2.75], ["Al", -5.95, 6.06, 2.54], ["Al", -12.09, 8.06, -2.63], ["Al", -5.35, 6.06, 5.49], ["Al", -12.68, 8.02, -5.6], ["Al", -1.92, 18.14, 2.74], ["Al", -5.94, 18.15, 2.51], ["Al", -1.9, 6.06, 8.55], ["Al", -3.53, 12.12, -5.61], ["Al", -2.45, 6.05, 5.59], ["Al", -9.97, 10.12, -2.9], ["Al", 0.08, 8.09, 2.54], ["Al", -6.1, 10.08, -2.6], ["Al", -13.43, 10.11, -0.06], ["Al", -6.74, 10.01, -5.54], ["Al", -13.7, 10.1, 2.82], ["Al", -3.8, 8.11, 8.11], ["Al", -10.2, 10.08, 3.02], ["Al", -1.36, 2.12, -0.05], ["Al", -10.51, 10.17, -0.13], ["Al", -1.94, 2.02, 2.73], ["Al", -2.03, 14.14, -3.03], ["Al", -12.09, 4.08, -2.64], ["Al", -1.43, 14.14, -0.07], ["Al", -12.66, 4.12, -5.63], ["Al", -10.0, 6.07, -2.88], ["Al", 0.04, 4.04, 2.35], ["Al", -6.08, 6.09, -2.6], ["Al", -13.45, 6.06, -0.09], ["Al", -6.75, 6.18, -5.53], ["Al", -10.08, 18.15, -2.82], ["Al", 0.01, 16.16, 2.64], ["Al", -9.99, 6.03, 2.97], ["Al", 0.6, 16.17, 5.46], ["Al", -10.55, 6.07, -0.03], ["Al", -10.04, 2.02, -2.83], ["Al", -10.09, 14.15, -8.63], ["Al", -6.07, 2.01, -2.58], ["Al", -9.52, 14.12, -5.65], ["Al", -8.51, 8.11, 5.57], ["Cu", -12.0, 16.16, -0.04], ["Cu", -9.84, 16.15, 1.27], ["Cu", -4.25, 10.11, -6.91], ["Cu", -11.9, 10.13, -6.88], ["Cu", -2.19, 16.17, 1.25], ["Cu", -8.11, 12.04, -5.58], ["Cu", -5.97, 12.1, -4.25], ["Cu", -2.18, 12.12, -1.35], ["Cu", 1.7, 12.14, -4.34], ["Cu", -11.98, 12.12, -0.06], ["Cu", -9.85, 12.11, 1.28], ["Cu", -6.08, 12.12, 4.21], ["Cu", -11.87, 6.08, -6.89], ["Cu", -2.19, 12.13, 1.27], ["Cu", -6.02, 14.15, -0.02], ["Cu", -3.82, 14.15, 1.31], ["Cu", -0.06, 14.11, 4.23], ["Cu", -7.7, 14.13, 4.27], ["Cu", -10.28, 16.15, -4.35], ["Cu", -5.88, 8.09, -4.27], ["Cu", -2.17, 8.07, -1.31], ["Cu", -9.78, 8.09, -1.36], ["Cu", -0.12, 14.15, 6.81], ["Cu", -11.99, 8.08, -0.08], ["Cu", -9.85, 8.1, 1.26], ["Cu", -6.1, 8.09, 4.21], ["Cu", -13.73, 8.05, 4.22], ["Cu", -2.21, 8.07, 1.27], ["Cu", -2.07, 10.11, -5.57], ["Cu", 0.07, 10.11, -4.24], ["Cu", -10.26, 12.1, -6.91], ["Cu", -3.81, 10.11, -1.28], ["Cu", -8.2, 18.21, 1.21], ["Cu", -6.02, 10.11, -0.02], ["Cu", -3.84, 10.1, 1.31], ["Cu", -0.07, 10.09, 4.23], ["Cu", -7.74, 10.12, 4.25], ["Cu", -10.29, 12.1, -4.35], ["Cu", -9.94, 10.18, 5.52], ["Cu", -7.74, 10.12, 6.82], ["Cu", -2.19, 4.05, -1.33], ["Cu", -9.81, 4.03, -1.33], ["Cu", -0.1, 10.09, 6.88], ["Cu", 0.01, 12.12, -0.02], ["Cu", -11.91, 14.14, -4.29], ["Cu", -8.17, 14.16, -1.36], ["Cu", -1.7, 12.12, 4.28], ["Cu", -4.3, 14.14, -4.32], ["Cu", -3.88, 12.12, 5.56], ["Cu", -1.7, 12.14, 6.89], ["Cu", -3.8, 6.06, -1.28], ["Cu", -8.26, 14.14, 1.26], ["Cu", -12.01, 4.03, -0.06], ["Cu", -9.84, 4.03, 1.27], ["Cu", -2.17, 16.17, -1.34], ["Cu", -9.81, 16.14, -1.32], ["Cu", -2.25, 4.04, 1.24], ["Cu", -6.01, 6.06, -0.03], ["Cu", -3.85, 6.06, 1.32], ["Cu", -0.07, 6.06, 4.23], ["Cu", -7.74, 6.07, 4.27], ["Cu", -10.3, 8.08, -4.33], ["Cu", -9.94, 6.09, 5.53], ["Cu", -7.75, 6.07, 6.86], ["Cu", -0.07, 18.21, 4.21], ["Cu", -5.89, 12.11, -6.84], ["Cu", -14.19, 8.08, 1.25], ["Cu", -0.01, 8.04, 0.0], ["Cu", -11.91, 10.07, -4.31], ["Cu", -8.18, 10.1, -1.35], ["Cu", -1.71, 8.08, 4.28], ["Cu", -4.29, 10.11, -4.31], ["Cu", -3.89, 8.08, 5.56], ["Cu", -1.66, 8.07, 6.92], ["Cu", -3.8, 2.01, -1.29], ["Cu", -8.26, 10.12, 1.27], ["Cu", -2.08, 14.13, -5.59], ["Cu", -3.86, 2.0, 1.3], ["Cu", -10.25, 16.17, -6.95], ["Cu", -3.81, 14.14, -1.29], ["Cu", -10.27, 4.06, -4.34], ["Cu", -11.88, 6.07, -4.34], ["Cu", -8.17, 6.06, -1.36], ["Cu", -1.69, 4.03, 4.26], ["Cu", -4.26, 6.07, -4.31], ["Cu", -3.91, 4.04, 5.56], ["Cu", -1.79, 4.02, 6.9], ["Cu", -8.18, 18.19, -1.37], ["Cu", -8.21, 6.07, 1.25], ["Cu", 0.0, 0.05, 0.0], ["Cu", -11.9, 2.06, -4.31], ["Cu", -4.25, 14.14, -6.92], ["Cu", 2.21, 12.13, -1.29], ["Cu", -6.1, 8.07, 6.81]]}, "run_times": ["relaxations with the learned potential PET-MAD, and not DFT, 4 runs (194 to 200 atoms): 27 to 51 s each on 4 vCPUs (AMD EPYC, Intel Xeon).", "PBEsol relaxation, in VASP, 4 runs (194 to 200 atoms): 1,139 to 2,045 s each on 32 vCPUs (AMD EPYC).", "r²SCAN single point with optical matrix elements, in VASP, 6 runs (194 to 200 atoms): 1,510 to 3,136 s each on 32 vCPUs (AMD EPYC, Intel Xeon).", "PBEsol single point with optical matrix elements, in VASP, 6 runs (194 to 200 atoms): 1,475 to 2,183 s each on 32 vCPUs (AMD EPYC, Intel Xeon).", "LDA single point with optical matrix elements, in VASP, 6 runs (194 to 200 atoms): 1,217 to 2,407 s each on 32 vCPUs (AMD EPYC)."]}